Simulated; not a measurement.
{"formula": "C12H20N2NiO12", "space_group": "P-1", "property": "relaxed structure and formation energy", "method": {"name": "r²SCAN+U+rVV10 (U = 2.4 eV on Ni)", "program": "dft", "known_error": "On molecular and organic crystals with hydrogen in our tests, none with a Hubbard U, it put 14 formation energies 0.1 eV per atom below their measured enthalpies, and made volumes 5% too small, on average. Its competing phases and elements may have used any of our builds. Put on one zero, their energies agreed within 0.13 meV per atom in nine of ten, but about one magnetic run in fifty ended in another state."}, "notes": ["The hull is built from a list of measured and predicted phases of these elements, in the same method. Most of those were relaxed by a learned potential and then loosely by DFT, which in a few left the potential's cell as it was.", "The energies of the metals with a U, and of O₂, F₂ and Cl₂, each have a shift that is fitted to measured formation enthalpies.", "The formation energy leaves out zero-point energy, which matters with so much hydrogen, and in our tests those of compounds rich in N–H bonds lay 0.06 to 0.19 eV per atom below their measured enthalpies.", "An organic compound can lie far above the hull and still keep, since its bonds change only over high barriers.", "The groups are judged by their atoms' distances, and leave out bonds to metals.", "A label such as H1 counts that element's sites, in the structure's order.", "The formation energy is relative to N₂ molecules, H₂ molecules, Ni's fitted energy, graphite and O₂'s fitted energy.", "Our list of phases has no other structure of this formula, so none was compared.", "In our tests on oxides of divalent Mn or Ni, the gap in r²SCAN with a U was mostly too narrow, by up to 1.8 eV.", "r²SCAN+U+rVV10 can choose the wrong magnetic order, or give one to a crystal that really has none."], "caution": "Some of these results are doubtful; see the notes after them.", "structure": {"cell": {"a": 6.245, "b": 6.957, "c": 10.613, "alpha": 101.79, "beta": 96.65, "gamma": 116.63}, "sites": [["N", "2i", 0.1595, 0.7435, 0.2699], ["H", "2i", 0.0205, 0.1699, 0.5963], ["H", "2i", 0.0487, 0.7539, 0.1946], ["H", "2i", 0.1332, 0.1737, 0.2517], ["H", "2i", 0.2481, 0.8227, 0.8627], ["H", "2i", 0.2527, 0.407, 1.0039], ["H", "2i", 0.2768, 0.7969, 1.0107], ["H", "2i", 0.3507, 0.2827, 0.9043], ["H", "2i", 0.3829, 0.1818, 0.2195], ["H", "2i", 0.3933, 0.389, 0.679], ["H", "2i", 0.4591, 0.3183, 0.4518], ["Ni", "1a", 0, 0, 0], ["C", "2i", 0.1163, 0.7775, 0.3915], ["C", "2i", 0.1951, 0.7954, 0.6283], ["C", "2i", 0.2485, 0.7553, 0.4947], ["C", "2i", 0.3359, 0.6883, 0.2388], ["C", "2i", 0.4308, 0.6972, 0.4683], ["C", "2i", 0.4726, 0.6624, 0.3437], ["O", "2i", 0.0277, 0.8467, 0.6386], ["O", "2i", 0.1989, 0.2727, 0.9292], ["O", "2i", 0.2038, 0.8506, 0.9495], ["O", "2i", 0.2284, 0.1762, 0.1824], ["O", "2i", 0.3213, 0.7747, 0.722], ["O", "2i", 0.3664, 0.668, 0.1215]], "relaxed_in": "r²SCAN+U+rVV10 (U = 2.4 eV on Ni)", "before_relaxation": {"source": "a measured one from the Crystallography Open Database", "space_group": "P-1", "cell": {"a": 6.262, "b": 7.105, "c": 10.71, "alpha": 102.46, "beta": 96.75, "gamma": 114.82}, "sites": [["N", "2i", 0.1616, 0.7442, 0.27], ["H", "2i", 0.0005, 0.1797, 0.593], ["H", "2i", 0.074, 0.76, 0.208], ["H", "2i", 0.15, 0.171, 0.236], ["H", "2i", 0.234, 0.823, 0.885], ["H", "2i", 0.238, 0.387, 0.995], ["H", "2i", 0.264, 0.804, 0.997], ["H", "2i", 0.311, 0.27, 0.912], ["H", "2i", 0.344, 0.17, 0.212], ["H", "2i", 0.4083, 0.3793, 0.6736], ["H", "2i", 0.4722, 0.317, 0.4667], ["Ni", "1a", 0, 0, 0], ["C", "2i", 0.1196, 0.7797, 0.3921], ["C", "2i", 0.1965, 0.7952, 0.6271], ["C", "2i", 0.2512, 0.7568, 0.4937], ["C", "2i", 0.3355, 0.6872, 0.2379], ["C", "2i", 0.4331, 0.6979, 0.4661], ["C", "2i", 0.4726, 0.6622, 0.3423], ["O", "2i", 0.0271, 0.8435, 0.6368], ["O", "2i", 0.1962, 0.2654, 0.9338], ["O", "2i", 0.2067, 0.8539, 0.9492], ["O", "2i", 0.2185, 0.1609, 0.1819], ["O", "2i", 0.3231, 0.7755, 0.7194], ["O", "2i", 0.3636, 0.6638, 0.1205]]}}, "values": {"formation_energy_eV_per_atom": -0.715, "energy_above_hull_meV_per_atom": 104, "band_gap_eV": 3.4, "gap_is_direct": false, "least_direct_gap_eV": 3.46, "density_g_per_cm3": 1.88, "volume_Å3_per_atom": 8.34, "magnetic_order": "ferromagnetic", "kind_of_order_is_decided_in_this_method": false, "net_moment_μB_per_formula_unit": 2.0, "covalent_groups_of_non_metals_per_formula_unit": {"C6H4NO3": 2, "H2O": 6}, "dimensions_of_bonding": 0, "is_polar": false, "nearest_neighbours_Å": {"H–O": 0.98, "N–H": 1.03, "H–C": 1.08, "C–O": 1.26, "C–C": 1.37, "Ni–O": 2.03}, "neighbours": {"N": "1 H at 1.03 Å and 2 C at 1.34 and 1.37 Å (C–N–C 124°)", "H1, H9 and H10": "1 C at 1.08 Å", "H2": "1 N at 1.03 Å, facing 1 O at 1.82 Å (N–H···O 168°)", "H3, H4, H7 and H8": "1 O at 0.98 to 1.00 Å, facing 1 O at 1.61 to 1.75 Å (O–H···O 172 to 179°)", "H5 and H6": "1 O at 0.98 Å, facing 1 O at 1.75 to 1.80 Å (O–H···O 172°)", "Ni": "6 O (4 at 2.03 and 2 at 2.10 Å) [NiO₆ octahedron, angles 87 to 93°]", "C1": "1 H at 1.08 Å, 1 N at 1.34 Å and 1 C at 1.37 Å (N–C–C 121°)", "C2": "2 O at 1.26 and 1.27 Å (125° apart) and 1 C at 1.49 Å", "C3": "3 C (1 at 1.37, 1 at 1.41 and 1 at 1.49 Å)", "C4": "1 O at 1.27 Å, 1 N at 1.37 Å and 1 C at 1.41 Å", "C5 and C6": "1 H at 1.08 Å and 2 C at 1.37 to 1.41 Å (C–C–C 121°)", "O1, O5 and O6": "1 C at 1.26 to 1.27 Å", "O2, O3 and O4": "2 H at 0.98 to 1.00 Å (106 to 110° apart) and 1 Ni at 2.03 to 2.10 Å"}, "lowest_mixture_of_other_formulas": [{"formula": "(NH4)2CO3·H2O", "space_group": "Pnma", "share_of_atoms": 0.362, "formation_energy_eV_per_atom": -0.868, "structure_is_from": "OQMD"}, {"formula": "H2O", "space_group": "R-3", "share_of_atoms": 0.319, "formation_energy_eV_per_atom": -1.085, "structure_is_from": "the Materials Project"}, {"formula": "C", "share_of_atoms": 0.213}, {"formula": "NiCO3", "space_group": "R-3c", "share_of_atoms": 0.106, "formation_energy_eV_per_atom": -1.495, "structure_is_from": "the Materials Project"}], "energy_above_that_mixture_meV_per_atom": 104}, "measured": ["Measured at 100 K: a = 6.262 Å, b = 7.105 Å, c = 10.710 Å, α = 102.46°, β = 96.75° and γ = 114.82° (Acta Crystallographica E, 2015; COD 2241358). The relaxed volume is 4.5% smaller. In the measured cell, the relaxed fractional coordinates put every atom but H within 0.10 Å of its measured place, and every H within 0.27 Å. A measured place of H is often rough, above all where it was found with X-rays, which hardly see H and put it too near the atom that it is bonded to.", "Measured: volume 8.73 Å³/atom (100 K, diffraction)."], "notes_on_the_results": {"notes": ["DFT reaches this structure both by itself and after a learned potential has taken the relaxation's first steps. No distortion of lower symmetry was looked for, except any that an order of spins or orbitals brings, so the crystal may be unstable against one.", "The lowest orders that were compared lie within 1 meV per magnetic atom of each other, so in this method the crystal would order only below about 10 K, if at all, unless other pairs of spins couple more strongly.", "The strongest bonds, judged by their lengths, form separate NiO₆H₁₂ and C₆H₄O₃N groups, and the shortest contact between those is H–O at 1.61 Å. Between atoms other than H it is O–O at 2.61 Å.", "The magnetic order is undecided, since the lowest states are too close to rank with confidence.", "Occupations of the d shells' natural orbitals, out of 1 for each spin, with U = 2.4 eV on Ni: Ni, majority 1.00 × 5 and minority 1.00 × 3, 0.13, 0.11.", "The band gap is indirect, from a point near k = (0.33, 0.28, 0.06) to the zone-boundary point k = (0.5, −0.5, 0.5). Both edges of the gap belong to the majority spin. The least direct gap within one spin lies at a point near k = (−0.42, 0.53, 0.31). Here k is in the reciprocal axes of the conventional cell."]}, "run_times": {"relaxation_and_ground_state": ["The learned potential PET-OMat, first guess at the structure, which DFT may not use (47 atoms): 14 s on 4 vCPUs (AMD EPYC).", "r²SCAN+U+rVV10 single point, 17 runs: from 7 s (47 atoms, 18 k-points, light settings) to 23 s (94 atoms, 9 k-points, spin-polarised, light settings) on 16 vCPUs, summing to 3.8 min.", "r²SCAN+U+rVV10 relaxation, 6 runs (spin-polarised): from 12 s (47 atoms, 24 k-points, 2 steps) to 89 s (47 atoms, 120 k-points, 2 steps) on 16 vCPUs, summing to 5.1 min.", "r²SCAN+U+rVV10 single point with band energies, 2 runs (47 atoms, 126 k-points, spin-polarised): 56 s (bands at 59 k-points) and 66 s (bands at 109 k-points) on 16 vCPUs (Intel Xeon).", "Together these used 2.9 vCPU-hours."]}}